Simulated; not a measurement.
{"formula": "Ca2NiRh3Ga4", "space_group": "P-4m2", "property": "orbital make-up of the electronic states", "method": {"name": "r²SCAN, with Löwdin's projections of the states", "program": "our DFT code", "known_error": "In our tests on 61 crystals, our DFT code and VASP agreed within 0.05 eV on a centre and 1 point on a share nine times in ten, but another choice of orbitals often changes a share by 10 to 60% of itself, and typically moves a centre by 0.1 eV, or by 0.3 for an early metal's d and 0.7 for a metal's p."}, "notes": ["Our DFT code projects the states on free atoms' orbitals, made orthogonal by Löwdin's method, and our own script averages over energy, so counts and shares are approximate.", "A shell's centre is the mean energy of the middle 80% of its filled states, over all its element's atoms, and its marks are the means around their 10% and 90% points. Its count includes its share of the bonds, so a formally empty shell has one too.", "Energies are from the Fermi level, and states are counted down to −12 eV, or −17 for Ga 4s and Ga 4p. A shell may have gaps between its marks, so its centre is a mean and needn't be a level. Weight in a distant band can pull a mark far out, and the centre too.", "Densities of states are of both spins, and are converged to about 5%, except beside narrow peaks and in dips. Those at the Fermi level are averaged over about 0.1 eV, so beside a steep edge they take in its tail.", "The rest of the states lies in shells that aren't named, such as most elements' outer s, or in no orbital, as between the atoms. Most metals' empty p shells aren't projected on, so their neighbours' counts and shares take in part of that weight.", "The empty d shell of Ca is projected on for the shares, and not for the counts.", "The d shell of Ca is wide enough to take in part of the neighbours' states, so its weight at the Fermi level can be too high."], "values": {"filled_shells": {"Ni 3d": {"electrons_per_atom": 8.9, "centre_eV": -1.75, "lower_mark_eV": -3.0, "upper_mark_eV": -1.1}, "Rh 4d": {"electrons_per_atom": 8.5, "centre_eV": -2.51, "lower_mark_eV": -4.2, "upper_mark_eV": -1.3}, "Ga 4s": {"electrons_per_atom": 1.3, "centre_eV": -6.86, "lower_mark_eV": -8.7, "upper_mark_eV": -2.9}, "Ga 4p": {"electrons_per_atom": 2.3, "centre_eV": -3.04, "lower_mark_eV": -6.0, "upper_mark_eV": -0.7}}, "states_at_the_fermi_level_per_eV_per_atom": 0.37, "mean_states_per_eV_per_atom_in_ranges_from_the_fermi_level": {"−1.5 to 0 eV": 0.61, "−0.3 to 0 eV": 0.35, "0 to 0.3 eV": 0.39, "0 to 1.5 eV": 0.5}, "shares_at_the_fermi_level_percent": {"Ga 4p": 37, "Rh 4d": 29, "Ca 3d": 12, "Ni 3d": 7, "Ga 4s": 6, "the rest": 9}, "states_at_the_fermi_level_per_eV_per_atom_of_its_element": {"Ca 3d": 0.23, "Ni 3d": 0.26, "Rh 4d": 0.36, "Ga 4s": 0.055, "Ga 4p": 0.34}}, "structure": {"cell": {"a": 4.154, "c": 10.205}, "sites": [["Ca", "2g", 0, 0.5, 0.2435], ["Ni", "1a", 0, 0, 0], ["Rh", "1b", 0.5, 0.5, 0], ["Rh", "2g", 0, 0.5, 0.6339], ["Ga", "1c", 0.5, 0.5, 0.5], ["Ga", "1d", 0, 0, 0.5], ["Ga", "2g", 0, 0.5, 0.8766]], "relaxed_in": "r²SCAN", "starting_structure": "a calculated one from the Alexandria database"}, "ground_state": {"method": "r²SCAN", "program": "our DFT code", "energy_above_hull_meV_per_atom": 29, "magnetic_order": "none"}, "notes_on_the_results": {"notes": ["Within 1.5 eV of the Fermi level the density of states, per eV and atom and averaged over about 0.1 eV, is highest (1.68) at the lower end of that range. Within 1.5 eV of the Fermi level it is lowest (0.33) at −0.25 eV."]}, "run_times": {"this_property": ["Our DFT code, r²SCAN single point with density of states, 2 runs (10 atoms, 324 k-points, 1,792-point k-mesh for the density of states): 32 to 34 s each on 16 vCPUs (AMD EPYC).", "Of these, the runs added for the analysis of the shells (methods run: r²SCAN) used 8.5 vCPU-minutes.", "Of these, the runs added for the analysis of the Fermi level (methods run: r²SCAN) used 9.1 vCPU-minutes.", "A calculation may also rest on runs that weren't added for it."]}}